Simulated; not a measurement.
{"formula": "CsNaTiO3", "space_group": "Cmcm", "property": "refractive index and optical absorption", "method": {"name": "r²SCAN by independent particles, moved to HSE06's gap, without excitons, local fields, phonons or spin–orbit coupling", "program": "dft", "known_error": "In our tests on 54 crystals with direct gaps over 1.2 eV, it missed the refractive index measured below the gap by 3% on average, while Abbe numbers were about a quarter too high, and absorption near the edge was often only half the measured."}, "notes": ["The onsets share the error of HSE06's gap. In our tests on 35 oxides of early transition metals to which it gave over 4 eV, HSE06's gap was always wider than the measured one, mostly an edge of absorption, by 1.0 eV on average.", "The remaining notes are on the crystal's structure and ground state.", "In a wide-gap oxide of Ti, V, Nb, Ta, Mo or W, the gap in r²SCAN is typically 0 to 15% below the measured edge of absorption, by our tests."], "values": {"refractive_index_at_long_wavelengths": 1.86, "electronic_permittivity": 3.45, "refractive_index_at_589_nm": 1.89, "refractive_index_at_589_nm_by_polarisation": {"along a": 1.83, "along b": 1.93, "along c": 1.92}, "birefringence_at_long_wavelengths": 0.092, "birefringence_at_589_nm": 0.098, "abbe_number": 36, "onset_of_direct_absorption_at_1_per_μm_eV": 5.28, "onset_above_band_gap_eV": 0.11, "onset_of_direct_absorption_at_10_per_μm_eV": 5.55, "direct_absorption_at_589_nm_per_μm": 0, "efficiency_of_an_ideal_solar_cell_0.5_μm_thick_by_direct_absorption_percent": 0.0}, "structure": {"cell": {"a": 6.007, "b": 11.207, "c": 5.627}, "sites": [["Cs", "4c", 0, 0.2317, 0.25], ["Na", "4c", 0, 0.9265, 0.25], ["Ti", "4c", 0, 0.5484, 0.25], ["O", "4c", 0, 0.7045, 0.25], ["O", "8e", 0.2885, 0, 0]], "relaxed_in": "r²SCAN", "starting_structure": "a calculated one from the Materials Project"}, "ground_state": {"method": "r²SCAN", "program": "dft", "energy_above_hull_meV_per_atom": 0, "magnetic_order": "none"}, "notes_on_the_results": {"notes": ["Every transition is moved up by 1.22 eV, which makes the least direct gap 5.22 eV, as in HSE06. The band gap in HSE06 is 5.16 eV, and without phonons nothing is absorbed between the two.", "The transition across r²SCAN's least direct gap, at Γ, is weak: its Kane energy 2|p|²/m is 0.06 eV, as a mean over polarisations (0.00 along a, 0.00 along b and 0.17 along c). The first transition at that point whose mean Kane energy is 1 eV or more lies 0.20 eV higher.", "Some polarisation reaches 1 per μm at 5.24 eV, and at 5.98 eV all of them do, a spread of 0.74 eV. By axis, it is first reached at 5.35 eV along a, 5.98 eV along b and 5.24 eV along c.", "Up to 12 eV, the mean ε₂, smoothed, has peaks of 1.5 at 5.7 eV, 4.6 at 6.9 eV, 5.1 at 8.4 eV and 6.7 at 9.1 eV."]}, "run_times": {"this_property": ["HSE06 single point with band energies, 2 runs (12 atoms, 36 k-points): 14 s (bands at 1 k-point) and 15 s (bands at 3 k-points) on 16 vCPUs (AMD EPYC).", "r²SCAN single point with independent-particle optics, 2 runs (12 atoms, 96 k-points): 14 s (1 k-point for the optics, 33 empty bands) and 4.2 min (50 empty bands) on 4 vCPUs (AMD EPYC).", "Together these used 25 vCPU-minutes."]}}